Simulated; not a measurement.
{"material": "Pt(111) on YTaO₄(−111) (M′-fergusonite structure)", "family": "metal films on oxides and halides", "design": {"metal": "Pt(111)", "substrate": "YTaO4(-111)"}, "interface": "Pt(111) on YTaO₄(−111) (M′-fergusonite structure)", "metal_structure": "fcc", "model": "A clean film on a clean face, at 0 K. It is strained to a common cell with at least six of its atoms to a layer, and never to a smaller one or a multiple of that, even where the two lattices match, so it usually meets the face at many different sites. The work of adhesion is the work to part them, or twice the metal's surface energy if that is less. The contact angle follows from it by the Young–Dupré equation.", "method": "r²SCAN+rVV10 with PAW at 450 eV, in the DFT code. The learned potential PET-MAD searched for the face's reconstruction and the film's placing, and DFT relaxed the lowest that it found, with the ceramic's lower half held and the film's outer layers rigid. There is no dipole correction. Each material's crystal and surface energy, and an insulator's band edges, were calculated once beforehand, and aren't among this design's timed runs.", "check_against_measurements": {"summary": "The work of adhesion was compared with published wetting, mostly read at second hand (Harding 1970, Ogino 1973, Li 1992, Gladkikh 2015, and others). Nearly all is of liquid drops, whose works were divided by 0.78, the median ratio of the liquids' measured tensions to the calculated surface energies. On 46 pairs, changes were 0.73 J/m² off, against 0.84 for predicting none, but changes of substrate alone were no better than predicting none, and Fe, Co and Ni on silica came out about 1 J/m² too low. So the least change is supported only for a change of metal. A single contact angle, fitted to all pairs, does better, at 0.60. Pairs that reacted in the laboratory were left out, though some are allowed here, such as Ti on MgO. The angle was not scored, and the height and the barrier are unchecked. Three pairs that were found later, on Y₂O₃ and BaTiO₃, were missed by 0.4 to 0.6 J/m², and leave those figures nearly as they are. Only 16 of the listed crystals were compared, so the rest are unchecked, as are films of Sb, Bi and compounds.", "properties": {"work of adhesion": {"bar": "missed, with an error in a change of 0.73 J/m² where at most 0.45 was allowed, and 73% of signs right where 80% were needed", "least_change_taken_as_resolved": "0.8 J/m²"}}, "failed": {"a work of adhesion's change between two substrates": "an error in a change of 0.68 J/m², against a bar of 0.45 and 0.60 for predicting no change"}}, "warnings": ["There is no Hubbard U, and no spin unless the metal is a magnet, so electrons that pass to the oxide's cations are poorly described."], "work_of_adhesion_J_per_m2": 1.09, "work_to_part_J_per_m2": 1.09, "work_to_part_before_sides_relax_J_per_m2": 1.66, "work_to_part_by_PET_MAD_J_per_m2": 0.63, "given_back_as_sides_relax_J_per_m2": {"film": 0.09, "ceramic": 0.48}, "contact_angle_degrees": 119, "metal_surface_energy_J_per_m2": 2.1, "ceramic_surface_energy_mean_of_both_faces_J_per_m2": 1.17, "first_layer_above_highest_ceramic_atom_angstrom": 2.05, "first_layer_to_nearest_ceramic_atom": {"Pt–O": {"least_angstrom": 2.09, "mean_angstrom": 2.7, "film_atoms": 7, "film_atoms_near_the_least": 3, "near_means_within_angstrom": 0.35}, "Pt–Ta": {"least_angstrom": 2.65, "mean_angstrom": 3.61, "film_atoms": 7, "film_atoms_near_the_least": 1, "near_means_within_angstrom": 0.35}, "Pt–Y": {"least_angstrom": 3.25, "mean_angstrom": 3.64, "film_atoms": 7, "film_atoms_near_the_least": 4, "near_means_within_angstrom": 0.35}}, "in_the_top_angstrom_of_a_cell_of_the_bare_face": "4 O", "area_angstrom2": 46.2, "film_principal_strains": [0.0498, -0.0579], "angle_as_laid_between_film_shortest_in_plane_bond_and_face_shortest_repeat_degrees": 21.2, "k_mesh": [4, 4, 1], "electron_barrier_with_HSE06_edges_eV": 2.62, "ceramic_HSE06_gap_on_its_mesh_eV": 5.75, "barrier_range_over_the_middle_atoms_eV": 0.35, "barrier_definition": "The bulk's HSE06 conduction edge, lined up on the electrostatic potential at the slab's middle atoms, less the slab's r²SCAN+rVV10 Fermi level. The range is the span of those atoms' line-ups. That span is between single sites of a thin, relaxed slab, and isn't the mean's error. In 173 test designs the innermost atoms alone moved the mean by at most about 0.25 eV.", "bulk_HSE06_and_r2SCAN_edges_seconds_on_16_CPUs": 59, "crystals": ["YTaO₄ is indexed in P2/c, with a = 5.103 Å, b = 5.430 Å, c = 5.291 Å, β = 96.4°, as DFT relaxed it. It started from the Crystallography Open Database's entry 1535553, which PET-MAD relaxed first."], "structure_relaxed_by_PET_MAD": {"cell_angstrom": [[6.927, 0.0, 0.0], [3.322, 6.67, 0.0], [0.0, 0.0, 28.474]], "elements": ["O", "O", "O", "O", "Ta", "Y", "Y", "Ta", "O", "O", "O", "O", "O", "O", "O", "O", "Ta", "Y", "Y", "Ta", "O", "O", "O", "O", "O", "O", "O", "O", "Ta", "Y", "Y", "Ta", "O", "O", "O", "O", "Pt", "Pt", "Pt", "Pt", "Pt", "Pt", "Pt", "Pt", "Pt", "Pt", "Pt", "Pt", "Pt", "Pt", "Pt", "Pt", "Pt", "Pt", "Pt", "Pt", "Pt", "Pt", "Pt", "Pt", "Pt", "Pt", "Pt", "Pt"], "positions_angstrom": [[5.484, 6.025, 5.5], [9.308, 6.428, 5.918], [4.481, 2.156, 5.817], [7.283, 2.596, 6.27], [4.143, 5.379, 6.612], [2.456, 1.751, 6.638], [7.542, 4.918, 6.705], [5.84, 1.455, 6.784], [2.725, 4.014, 6.606], [5.454, 4.443, 7.593], [0.782, 0.296, 7.666], [4.092, 0.344, 7.735], [5.765, 1.886, 8.756], [2.425, 2.093, 8.892], [7.867, 4.472, 8.924], [3.652, 4.917, 9.601], [4.082, 0.858, 9.661], [5.743, 4.022, 9.783], [0.618, 0.554, 9.878], [2.281, 3.726, 9.991], [6.037, 6.329, 10.07], [5.442, 0.094, 10.708], [3.964, 2.508, 10.767], [7.47, 2.656, 10.866], [2.175, 4.188, 11.898], [5.686, 4.341, 12.142], [0.934, 0.089, 12.168], [3.631, 0.448, 12.913], [7.404, 3.05, 12.808], [9.058, 6.26, 12.956], [3.906, 2.8, 13.042], [5.525, 5.933, 13.242], [5.977, 1.899, 13.232], [1.853, 2.25, 13.714], [7.395, 4.686, 13.901], [3.808, 4.99, 14.015], [15.554, 9.966, 16.169], [17.89, 11.206, 15.997], [13.53, 11.934, 16.026], [15.056, 7.273, 16.076], [15.916, 13.036, 15.975], [10.606, 8.144, 16.178], [13.043, 9.156, 16.133], [16.085, 8.276, 18.466], [11.587, 9.294, 18.454], [14.062, 10.189, 18.443], [18.988, 12.087, 18.308], [16.518, 11.204, 18.407], [14.49, 13.054, 18.424], [13.616, 7.339, 18.446], [9.689, 6.624, 20.708], [12.143, 7.577, 20.708], [14.597, 8.53, 20.708], [12.577, 10.435, 20.708], [17.051, 9.482, 20.708], [15.031, 11.388, 20.708], [17.485, 12.341, 20.708], [15.56, 9.8, 22.974], [18.013, 10.753, 22.974], [13.54, 11.706, 22.974], [15.125, 6.942, 22.974], [15.994, 12.659, 22.974], [10.652, 7.894, 22.974], [13.106, 8.847, 22.974]]}, "structure_relaxed_by_DFT": {"cell_angstrom": [[6.927, 0.0, 0.0], [3.322, 6.67, 0.0], [0.0, 0.0, 28.474]], "elements": ["O", "O", "O", "O", "Ta", "Y", "Y", "Ta", "O", "O", "O", "O", "O", "O", "O", "O", "Ta", "Y", "Y", "Ta", "O", "O", "O", "O", "O", "O", "O", "O", "Ta", "Y", "Y", "Ta", "O", "O", "O", "O", "Pt", "Pt", "Pt", "Pt", "Pt", "Pt", "Pt", "Pt", "Pt", "Pt", "Pt", "Pt", "Pt", "Pt", "Pt", "Pt", "Pt", "Pt", "Pt", "Pt", "Pt", "Pt", "Pt", "Pt", "Pt", "Pt", "Pt", "Pt"], "positions_angstrom": [[5.484, 6.025, 5.5], [9.308, 6.428, 5.918], [4.481, 2.156, 5.817], [7.283, 2.596, 6.27], [4.143, 5.379, 6.612], [2.456, 1.751, 6.638], [7.542, 4.918, 6.705], [5.84, 1.455, 6.784], [2.725, 4.014, 6.606], [5.454, 4.443, 7.593], [0.782, 0.296, 7.666], [4.092, 0.344, 7.735], [5.765, 1.886, 8.756], [2.425, 2.093, 8.892], [7.867, 4.472, 8.924], [3.652, 4.917, 9.601], [4.082, 0.858, 9.661], [5.743, 4.022, 9.783], [0.618, 0.554, 9.878], [2.282, 3.721, 9.988], [6.037, 6.325, 10.068], [5.444, 0.086, 10.695], [3.97, 2.51, 10.755], [7.478, 2.64, 10.854], [2.162, 4.181, 11.882], [5.702, 4.29, 12.118], [0.937, 0.095, 12.161], [3.62, 0.462, 12.868], [7.408, 3.06, 12.782], [9.069, 6.263, 12.941], [3.939, 2.792, 13.022], [5.55, 5.916, 13.224], [6.011, 1.885, 13.22], [1.885, 2.334, 13.771], [7.383, 4.711, 13.838], [3.777, 4.946, 13.925], [15.409, 9.844, 16.081], [17.73, 11.088, 15.948], [13.412, 11.81, 15.911], [14.91, 7.158, 16.013], [15.791, 12.942, 15.85], [10.438, 7.963, 16.104], [12.838, 9.051, 15.945], [15.869, 8.332, 18.354], [11.352, 9.382, 18.27], [13.832, 10.25, 18.271], [18.78, 12.179, 18.206], [16.292, 11.261, 18.27], [14.301, 13.086, 18.302], [13.378, 7.461, 18.286], [9.415, 6.806, 20.54], [11.869, 7.758, 20.54], [14.322, 8.711, 20.54], [12.303, 10.617, 20.54], [16.776, 9.664, 20.54], [14.757, 11.57, 20.54], [17.21, 12.522, 20.54], [15.285, 9.982, 22.807], [17.739, 10.934, 22.807], [13.266, 11.887, 22.807], [14.851, 7.123, 22.807], [15.719, 12.84, 22.807], [10.378, 8.076, 22.807], [12.831, 9.029, 22.807]]}, "run_times": ["search of a film's placings with PET-MAD (64 atoms): 54 s on 16 vCPUs (AMD EPYC).", "r²SCAN+rVV10 relaxation of a slab, 5 runs (28 to 64 atoms): 45 to 231 s each on 16 vCPUs (AMD EPYC, Intel Xeon).", "r²SCAN+rVV10 levels of a slab (64 atoms): 60 s on 16 vCPUs (Intel Xeon)."]}